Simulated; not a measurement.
{"formula": "RbTlAgF6", "space_group": "C2", "property": "relaxed structure and formation energy", "method": {"name": "r²SCAN", "program": "our DFT code", "known_error": "On oxides and halides in our tests, it missed measured formation enthalpies by 0.07 eV per atom and volumes by 1% on average. Its competing phases and elements may have used any of our builds. Put on one zero, their energies agreed within 0.13 meV per atom in nine of ten, but about one magnetic run in fifty ended in another state."}, "notes": ["A learned potential took the relaxation's first steps, and DFT finished it. No distortion of lower symmetry was looked for, except any that an order of spins or orbitals brings, so the crystal may be unstable against one.", "The values with spin–orbit coupling rest on a further run, with no atom moved and the spins started along c. All the others leave it out. In our tests on six compounds, our DFT code and VASP differed by 0.01 eV per atom on average in the coupling's effect on the formation energy.", "The hull is built from a list of measured and predicted phases of these elements, in the same method. Most of those were relaxed by a learned potential and then loosely by DFT, which in a few left the potential's cell as it was.", "In our tests the cohesive energies of 22 transition metals missed by 0.4 eV per atom on average, and a compound carries its elements' errors in proportion.", "Without spin–orbit coupling, which lowers free atoms of Tl, Pb, Bi and Po, the cohesive energy is too high.", "A label such as F1 counts that element's sites, in the structure's order.", "The formation energy is relative to bcc Rb, hcp Tl, fcc Ag and F₂ molecules.", "Our list of phases has no other structure of this formula, so none was compared.", "r²SCAN can choose the wrong magnetic order, or give one to a crystal that really has none."], "caution": "Some of these results are doubtful; see the notes after them.", "structure": {"cell": {"a": 6.139, "b": 9.863, "c": 5.916, "beta": 92.45}, "sites": [["Rb", "2a", 0, 0, 0], ["Tl", "2b", 0, 0.664, 0.5], ["Ag", "2b", 0, 0.3225, 0.5], ["F", "4c", 0.1398, 0.4866, 0.6841], ["F", "4c", 0.1681, 0.7934, 0.7313], ["F", "4c", 0.1881, 0.1749, 0.6804]], "relaxed_in": "r²SCAN", "before_relaxation": {"source": "a calculated one from the Alexandria database", "space_group": "C2", "cell": {"a": 6.293, "b": 10.113, "c": 5.825, "beta": 92.23}, "sites": [["Rb", "2a", 0, 0, 0], ["Tl", "2b", 0, 0.6647, 0.5], ["Ag", "2b", 0, 0.3244, 0.5], ["F", "4c", 0.1345, 0.4881, 0.6904], ["F", "4c", 0.1628, 0.7928, 0.7379], ["F", "4c", 0.1865, 0.1773, 0.6823]]}}, "values": {"formation_energy_eV_per_atom": -1.991, "energy_above_hull_meV_per_atom": 59, "cohesive_energy_eV_per_atom": 3.21, "band_gap_eV": 1.29, "gap_is_direct": false, "least_direct_gap_eV": 1.32, "density_g_per_cm3": 4.75, "volume_Å3_per_atom": 19.88, "magnetic_order": "ferromagnetic", "kind_of_order_is_decided_in_this_method": false, "net_moment_μB_per_formula_unit": 1.0, "formation_energy_with_spin_orbit_eV_per_atom": -1.978, "band_gap_with_spin_orbit_eV": 1.28, "dimensions_of_bonding": 3, "is_polar": true, "nearest_neighbours_Å": {"Ag–F": 2.11, "Tl–F": 2.11, "Rb–F": 2.81}, "neighbours": {"Rb": "6 F (2 at 2.81 and 4 at 2.84 Å) [RbF₆ octahedron, angles 84 to 105°]", "Tl": "6 F (2 at 2.11, 2 at 2.21 and 2 at 2.23 Å) [TlF₆ octahedron, angles 76 to 105°]", "Ag": "6 F (2 at 2.11, 2 at 2.12 and 2 at 2.52 Å) [AgF₆ octahedron, uneven bonds, angles 76 to 97°]", "F1": "1 Ag at 2.11 Å, 1 Tl at 2.21 Å (Ag–F–Tl 102°) and 1 Rb at 2.84 Å", "F2": "1 Tl at 2.11 Å, 1 Ag at 2.52 Å and 1 Rb at 2.81 Å", "F3": "1 Ag at 2.12 Å, 1 Tl at 2.23 Å (Ag–F–Tl 105°) and 1 Rb at 2.84 Å"}, "shortest_distances_of_other_pairs_Å": {"Tl–Ag": 3.37}, "lowest_mixture_of_other_formulas": [{"formula": "RbTl3F10", "space_group": "P6_3mc", "share_of_atoms": 0.518, "formation_energy_eV_per_atom": -2.193, "structure_is_by_analogy": true}, {"formula": "RbAgF3", "space_group": "I4/mcm", "share_of_atoms": 0.37, "formation_energy_eV_per_atom": -2.067, "structure_is_from": "the Materials Project"}, {"formula": "AgF2", "space_group": "Pbca", "share_of_atoms": 0.111, "formation_energy_eV_per_atom": -1.328, "structure_is_from": "the Materials Project"}], "energy_above_that_mixture_meV_per_atom": 59}, "notes_on_the_results": {"notes": ["The lowest orders that were compared lie within 1 meV per magnetic atom of each other, so in this method the crystal would order only below about 10 K, if at all, unless other pairs of spins couple more strongly.", "Through its 6 F, Tl shares edges with 3 Ag. Through its 6 F, Ag shares edges with 3 Tl. That count leaves out Rb.", "The magnetic order is undecided, since the lowest states are too close to rank with confidence.", "The band gap is indirect, from the zone-boundary point k = (0, 0, 0.5) to the zone-boundary point k = (0, 1, 0.5). Both edges of the gap belong to the minority spin. The least direct gap within one spin lies at the zone-boundary point k = (0, 1, 0.5). Here k is in the reciprocal axes of the conventional cell.", "Without a U, the gap in r²SCAN of a compound with moments on an open d shell can be several times too narrow."]}, "run_times": {"relaxation_and_ground_state": ["The learned potential PET-MAD, first guess at the structure, which DFT may not use (9 atoms): 13 s on 4 vCPUs (Intel Xeon).", "Our DFT code, r²SCAN single point, 7 runs: from 12 s (9 atoms, 60 k-points, light settings) to 28 s (18 atoms, 30 k-points, spin-polarised, light settings) on 4 vCPUs (Intel Xeon), summing to 2.6 min.", "Our DFT code, r²SCAN single point, 5 runs (spin-polarised): from 9 s (18 atoms, 32 k-points, light settings) to 32 s (18 atoms, 120 k-points) on 16 vCPUs (Intel Xeon), summing to 89 s.", "Our DFT code, r²SCAN relaxation (9 atoms, 60 k-points, spin-polarised, 6 steps): 16 s on 16 vCPUs (Intel Xeon).", "Our DFT code, r²SCAN single point with band energies, 2 runs (9 atoms, 240 k-points, spin-polarised): 22 s (bands at 31 k-points) and 50 s (bands at 111 k-points) on 16 vCPUs (Intel Xeon).", "Our DFT code, r²SCAN single point with band energies (9 atoms, 32 k-points, bands at 19 k-points, spin-polarised): 28 s on 4 vCPUs (Intel Xeon).", "Our DFT code, r²SCAN+SOC single point with band energies (9 atoms, 32 k-points, bands at 19 k-points): 16 s on 16 vCPUs (Intel Xeon).", "Together these used 65 vCPU-minutes."]}}